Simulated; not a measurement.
{"formula": "Mg2NiO3", "space_group": "Immm", "property": "shifts of the vibrations at Γ with pressure", "method": {"name": "harmonic modes at Γ, from force constants by displacements in r²SCAN+U, in cells with 2% less and more volume, with the shape and atoms relaxed, in the same magnetic order", "program": "The DFT code, with our own scripts for the modes and their slopes", "known_error": "We haven't tested a magnet's slopes against measurement, but in 14 insulators without moments, half of 62 measured slopes, all under 10 cm⁻¹ per GPa, were met within 0.4."}, "notes": ["A Grüneisen parameter is −d ln ν/d ln V, and a slope is that times the frequency over the bulk modulus, both at zero pressure and 0 K.", "Polar modes are taken at their transverse frequencies.", "The magnetic order lowers the symmetry, and so splits some lines. Their means are given.", "In our tests, two codes' Grüneisen parameters differed by up to 0.15 for lines above 170 cm⁻¹, and mostly by up to 0.4 for those from 90 to 150, and none under 90 was compared.", "The remaining notes are on the crystal's structure and ground state.", "In our tests on oxides of divalent Mn or Ni, the gap in r²SCAN with a U was mostly too narrow, by up to 1.8 eV.", "r²SCAN+U can choose the wrong magnetic order, or give one to a crystal that really has none."], "values": {"highest_mode_slope_cm-1_per_GPa": 3.6, "highest_mode_gruneisen_parameter": 1.26, "least_gruneisen_parameter_of_modes_from_50_cm-1": 0.99, "modes": [{"frequency_cm-1": 232, "symmetry": "B3u", "allowed_in": "infrared", "gruneisen_parameter": 1.55, "slope_cm-1_per_GPa": 2.0, "kinetic_energy_and_motion": "Ni 56%, Mg 37%"}, {"frequency_cm-1": 286, "symmetry": "B2u", "allowed_in": "infrared", "gruneisen_parameter": 1.1, "slope_cm-1_per_GPa": 1.7, "kinetic_energy_and_motion": "Ni 57%, Mg 34%"}, {"frequency_cm-1": 295, "symmetry": "B2g", "allowed_in": "Raman", "gruneisen_parameter": 1.62, "slope_cm-1_per_GPa": 2.6, "kinetic_energy_and_motion": "Mg 96%"}, {"frequency_cm-1": 310, "symmetry": "B1u", "allowed_in": "infrared", "gruneisen_parameter": 1.28, "slope_cm-1_per_GPa": 2.2, "kinetic_energy_and_motion": "Ni 61%, Mg 26%; stretches Ni–O"}, {"frequency_cm-1": 371, "symmetry": "B3g", "allowed_in": "Raman", "gruneisen_parameter": 0.99, "slope_cm-1_per_GPa": 2.0, "kinetic_energy_and_motion": "Mg 95%"}, {"frequency_cm-1": 390, "symmetry": "B3u", "allowed_in": "infrared", "gruneisen_parameter": 2.12, "slope_cm-1_per_GPa": 4.6, "kinetic_energy_and_motion": "O 89%; stretches Ni–O and Mg–O"}, {"frequency_cm-1": 404, "symmetry": "B1u", "allowed_in": "infrared", "gruneisen_parameter": 2.3, "slope_cm-1_per_GPa": 5.1, "kinetic_energy_and_motion": "O 58%, Mg 41%; stretches Mg–O"}, {"frequency_cm-1": 408, "symmetry": "B2u", "allowed_in": "infrared", "gruneisen_parameter": 2.3, "slope_cm-1_per_GPa": 5.2, "kinetic_energy_and_motion": "O 64%, Mg 32%; stretches Mg–O"}, {"frequency_cm-1": 408, "symmetry": "B2g", "allowed_in": "Raman", "gruneisen_parameter": 2.14, "slope_cm-1_per_GPa": 4.8, "kinetic_energy_and_motion": "O 96%"}, {"frequency_cm-1": 419, "symmetry": "B3u", "allowed_in": "infrared", "gruneisen_parameter": 2.14, "slope_cm-1_per_GPa": 5.0, "kinetic_energy_and_motion": "O 73%, Mg 26%; stretches Mg–O"}, {"frequency_cm-1": 422, "symmetry": "Ag", "allowed_in": "Raman", "gruneisen_parameter": 1.38, "slope_cm-1_per_GPa": 3.2, "kinetic_energy_and_motion": "Mg 100%"}, {"frequency_cm-1": 484, "symmetry": "B2u", "allowed_in": "infrared", "gruneisen_parameter": 1.72, "slope_cm-1_per_GPa": 4.6, "kinetic_energy_and_motion": "O 96%; stretches Ni–O and Mg–O"}, {"frequency_cm-1": 498, "symmetry": "B3g", "allowed_in": "Raman", "gruneisen_parameter": 1.68, "slope_cm-1_per_GPa": 4.6, "kinetic_energy_and_motion": "O 95%; stretches Mg–O"}, {"frequency_cm-1": 512, "symmetry": "B1u", "allowed_in": "infrared", "gruneisen_parameter": 1.35, "slope_cm-1_per_GPa": 3.8, "kinetic_energy_and_motion": "O 99%; stretches Mg–O"}, {"frequency_cm-1": 520, "symmetry": "Ag", "allowed_in": "Raman", "gruneisen_parameter": 1.26, "slope_cm-1_per_GPa": 3.6, "kinetic_energy_and_motion": "O 100%; stretches Ni–O and Mg–O"}], "bulk_modulus_GPa": 181, "percent_change_of_axes_for_1_percent_of_volume": {"a": 0.33, "b": 0.34, "c": 0.34}}, "structure": {"cell": {"a": 2.971, "b": 4.194, "c": 8.877}, "sites": [["Mg", "4i", 0, 0, 0.3348], ["Ni", "2a", 0, 0, 0], ["O", "2d", 0.5, 0, 0.5], ["O", "4j", 0.5, 0, 0.1681]], "relaxed_in": "r²SCAN+U (U = 2.4 eV on Ni)", "starting_structure": "a calculated one from the Open Quantum Materials Database"}, "ground_state": {"method": "r²SCAN+U", "program": "dft", "energy_above_hull_meV_per_atom": 3, "magnetic_order": "antiferromagnetic"}, "notes_on_the_results": {"notes": ["A separate calculation of its harmonic spectrum, by frozen waves, found no imaginary mode at its own wavevectors."]}, "run_times": {"this_property": ["r²SCAN+U relaxation in a fixed cell, 7 runs (12 atoms, 400 k-points, spin-polarised): from 14 s (1 step) to 19 s (3 steps) on 16 vCPUs (AMD EPYC), summing to 1.9 min.", "r²SCAN+U finite-difference Γ-point phonons with their ground state, 3 runs (12 atoms, 120 k-points, spin-polarised): 58 to 71 s each on 16 vCPUs (AMD EPYC), summing to 3.1 min.", "Together these used 81 vCPU-minutes."]}}